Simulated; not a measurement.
{"material": "amorphous Si₉₃Zr₇ oxynitride with 20% N", "nominal_atomic_percent": {"N": 12.9, "O": 51.61, "Si": 33.0, "Zr": 2.48}, "how_its_cells_were_made": "The learned potential PET-MAD-S 1.6 cooled 6 melts of about 99 atoms (starting temperature 4200 to 4500 K) at 92 to 99 K/ps, with its pressure corrected to DFT's, to 45% of their starting temperature, and then to 300 K in a few ps. VASP, in r²SCAN+rVV10 without spin, then relaxed each glass's atoms and volume at 0 K. Springs kept the hot anions from pairing. So fast a quench leaves more disorder than a real glass has, and the composition may really crystallise or unmix.", "cell": "Number 3 of 6. One cell's values scatter about the glass's.", "atoms_in_the_cell": {"N": 12, "O": 50, "Si": 32, "Zr": 2}, "structure": {"method": "A learned potential's quench, last relaxed in r²SCAN+rVV10 by our DFT code.", "cubic_cell_side_angstrom": 10.758, "positions_angstrom": {"N": [[5.36, 8.32, 3.39], [1.27, 0.58, 5.45], [4.74, 2.06, 0.05], [0.95, 10.33, 1.72], [5.03, 10.65, 1.58], [3.24, 3.08, 6.81], [9.31, 3.44, 1.43], [2.77, 3.37, 1.68], [6.11, 3.02, 8.81], [6.78, 0.68, 7.3], [4.55, 5.45, 2.7], [2.37, 2.66, 9.51]], "O": [[6.18, 4.26, 0.56], [7.08, 9.04, 1.37], [1.48, 4.81, 7.84], [7.75, 7.58, 4.52], [10.1, 6.82, 4.14], [9.31, 1.06, 2.72], [8.23, 2.82, 7.13], [0.38, 5.15, 2.48], [8.49, 1.01, 5.18], [0.97, 4.47, 0.04], [0.65, 9.59, 9.9], [5.1, 6.89, 8.31], [6.91, 10.72, 3.38], [9.76, 0.54, 7.27], [9.76, 0.71, 0.2], [3.87, 4.58, 10.22], [6.34, 9.53, 5.51], [9.43, 9.44, 3.86], [5.32, 8.67, 10.14], [0.84, 4.92, 5.17], [1.14, 8.69, 4.27], [5.82, 6.81, 1.04], [7.65, 7.38, 7.5], [5.86, 2.96, 5.99], [10.0, 5.94, 7.0], [3.26, 8.01, 1.85], [1.67, 10.75, 7.91], [2.89, 0.02, 10.32], [4.03, 3.06, 4.13], [3.11, 9.2, 5.79], [2.9, 10.69, 3.59], [1.61, 7.08, 6.43], [6.75, 5.07, 7.23], [9.89, 7.62, 8.92], [7.73, 7.42, 10.2], [2.96, 8.56, 8.95], [7.33, 5.16, 2.59], [0.68, 2.4, 7.44], [9.63, 8.38, 6.26], [5.01, 9.42, 7.63], [6.51, 0.35, 9.92], [9.73, 6.04, 0.4], [5.61, 6.98, 5.8], [4.35, 0.69, 5.74], [7.41, 2.65, 3.42], [9.29, 4.29, 4.07], [3.13, 6.97, 4.29], [7.37, 1.57, 1.1], [9.68, 8.72, 0.63], [4.39, 0.98, 8.46]], "Si": [[10.49, 4.74, 1.04], [3.67, 3.97, 2.86], [2.03, 9.86, 9.18], [2.21, 7.95, 5.21], [4.08, 7.17, 2.98], [8.31, 3.9, 2.86], [4.57, 8.36, 8.75], [5.59, 10.45, 6.56], [0.82, 5.66, 6.64], [0.6, 0.87, 6.99], [9.27, 8.08, 4.69], [2.85, 10.71, 5.22], [4.3, 2.66, 5.71], [8.36, 1.23, 6.76], [3.52, 1.46, 9.75], [10.56, 5.3, 3.98], [5.99, 5.38, 1.72], [7.95, 1.13, 3.68], [8.99, 1.73, 1.2], [2.01, 3.26, 7.86], [5.21, 3.61, 10.19], [5.94, 0.93, 0.59], [9.33, 7.44, 10.44], [6.74, 3.49, 7.27], [10.61, 10.05, 0.48], [2.48, 3.82, 0.08], [6.0, 1.28, 8.71], [9.28, 7.32, 7.45], [6.26, 8.08, 4.82], [6.07, 9.66, 2.49], [6.51, 8.02, 0.26], [6.27, 6.58, 7.23]], "Zr": [[3.01, 9.98, 1.74], [0.35, 10.43, 3.68]]}}, "density": {"method": "The volume that VASP's r²SCAN+rVV10 gave after the learned potential's quench.", "known_error": "It was 4% from the measured density (root mean square) in 45 oxide glasses and dense films.", "g_per_cm3": 2.73}, "thermal_conductivity": {"method": "Calculated by the harmonic theory of Allen and Feldman, in r²SCAN+rVV10 without spin, by our plane-wave PAW DFT code. That relaxed the cell's atoms again at its volume, to 0.003 eV/Å, and found its force constants by perturbation theory, at 500 eV and Γ. They were interpolated to 4×4×4 wavevectors, with the long-ranged forces of the Born charges. A mode's diffusivity sums its couplings to the others by the heat flux, and we gave that sum's delta function a Gaussian's standard deviation of 1.6 meV, which is four spacings of the lower half of the modes. The modes have Bose–Einstein statistics, and the structure is frozen at every temperature. Anharmonicity, the long free paths of sound waves, any electrons' heat and a film's interfaces are left out.", "known_error": "It usually reads low, and it failed its check on films. For about 55 bulk oxide glasses at room temperature, it gave a median 0.8 of the measured value, and 0.65 to 1.1 for eight in ten. About a quarter of those were measured as diffusivities, which we multiplied by our own heat capacities. For 19 oxide and nitride films the median was 0.8 too, but that range was 0.5 to 1.6, and it predicted the changes between one laboratory's films no better than assuming none. In–Zn and In–Ga–Zn oxides read 0.45 to 0.75, and no oxide of Hf or Zr could be checked. Other temperatures are nearly unchecked, and the cold values can be much lower still, as Si₃N₄'s was at 100 K.", "at_300_k_w_per_m_k": 0.985, "along_x_y_and_z_at_300_k_w_per_m_k": [0.975, 0.949, 1.03], "by_temperature_w_per_m_k": {"100 K": 0.435, "150 K": 0.641, "200 K": 0.79, "250 K": 0.901, "300 K": 0.985, "400 K": 1.1, "500 K": 1.17, "600 K": 1.22}}, "dielectric_response": {"method": "Perturbation theory in r²SCAN+rVV10 by our DFT code, on a shifted 2×2×2 mesh, with the ions' part from the harmonic modes at Γ. One soft mode can dominate that part in a cell.", "known_error": "These weren't themselves checked against measurements. In 356 oxide cells both constants were a median 2% above those of a method in VASP, whose static constant erred by about 25% against measured oxides. That one was 1.6 to 1.8 times too high for five of nine films with much La or Zr, and only 0.4 to 0.6 of the four highest measured constants, those of Nb₂O₅, SrTa₂O₆, LaLuO₃ and a bismuth borate.", "electronic_dielectric_constant": 2.73, "static_dielectric_constant": 5.62, "mean_born_charges_e": {"N": -2.11, "O": -1.76, "Si": 3.29, "Zr": 4.16}}, "run_times": ["r²SCAN+rVV10 relaxation, perturbation theory with a field and Allen–Feldman sums in our DFT code (96 atoms): 323 s on 16 vCPUs (AMD EPYC)."]}